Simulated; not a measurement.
{"formula": "Li2O", "space_group": "Fm-3m", "property": "the thermal expansion, the Grüneisen parameter, and the volume and bulk modulus when warm", "method": {"name": "quasi-harmonic phonons, starting from the crystal as relaxed in r²SCAN", "program": "The DFT code; the learned potential PET-OMAD; the learned potential PET-MAD; the learned potential PET-OMat", "settings": {"functional": "PBEsol", "axes": false}, "run_in": "PBEsol", "by_quantity": ["bulk modulus: PBEsol, Reuss's bound at 300 K, on the crystal relaxed again in that", "Grüneisen parameter, linear thermal expansion: PBEsol, quasi-harmonic to first order, at 300 K, on the crystal relaxed again in that", "heat capacity: PBEsol, quasi-harmonic to first order, at constant pressure, with the electrons' part, if any, at 300 K, on the crystal relaxed again in that"], "in_general": "Phonons at a few wavevectors are calculated with the crystal pulled and pushed, after relaxing it in the chosen functional. Grüneisen's relation gives the expansion, at the volume of 0 K. Further anharmonicity and magnetic disorder are left out. For 50 simple crystals at 300 K, PBEsol and r²SCAN were typically 5–10% off measurement, and one time in ten a quarter off (Adachi, 2009; Corruccini and Gniewek, 1961; others). The DFT code gives the forces and stresses. Our own scripts take the compliance and the phonons by finite differences, and sum over the modes. Learned potentials, on structures that they relaxed, usually guide the choice of wavevectors and swelling.", "caveats": ["Learned potentials only chose its wavevectors and screened its stability.", "Here the full approximation takes each frequency as a straight line in the strain. In our test on seven cubic crystals, a fifth to a third of its rise over the first-order value came from that simplification.", "This first-order formula was chosen here over the full quasi-harmonic one because it matched measured expansions better, and this crystal may have been among those compared."]}, "caution": "Some of these results are doubtful; see the notes after them.", "structure": {"cell": {"a": 4.573}, "sites": [["Li", "8c", 0.25, 0.25, 0.25], ["O", "4a", 0, 0, 0]], "relaxed_in": "r²SCAN", "starting_structure": "a measured one from the Crystallography Open Database"}, "values": {"mean_linear_thermal_expansion_at_300_K_by_PBEsol_in_10⁻⁶/K": 23.0, "mean_linear_thermal_expansion_from_300_to_1000_K_by_PBEsol_in_10⁻⁶/K": null, "mean_Grüneisen_parameter_at_300_K_by_PBEsol": 1.46, "thermal_pressure_coefficient_at_300_K_by_PBEsol_in_MPa/K": 5.27, "Reuss_bulk_modulus_at_300_K_by_PBEsol_in_GPa": "73.9 (and 82.8 at 0 K without vibrations)", "heat_capacity_at_constant_pressure_at_300_K_by_PBEsol_in_J/(K·mol_of_atoms)": 18.4, "volume_at_300_K_with_vibrations_by_PBEsol_in_Å³_per_atom": "8.29 (and 8.00 without them)", "mean_linear_thermal_expansion_at_300_K_in_the_full_quasi-harmonic_approximation_by_PBEsol_in_10⁻⁶/K": 25.2, "share_of_the_positive_part_of_the_expansion_at_300_K_that_modes_with_a_negative_Grüneisen_parameter_cancel_by_PBEsol_in_%": 0}, "notes_on_the_results": {"notes": ["Thermal expansion, quasi-harmonic to first order, in the DFT code with PBEsol, after relaxing the crystal again in that method, to 8.00 Å³ per atom. The phonons are frozen waves at 5 special wavevectors, in supercells of up to 12 atoms, with the crystal pulled and pushed by up to 0.8%. The wavevectors were chosen by the learned potentials PET-OMAD and PET-MAD, which give 23.1 and 16.4 × 10⁻⁶/K for the mean coefficient, on structures that the potentials relaxed and DFT didn't. In our tests such a set typically missed a denser one's mean coefficient by 1%, and one time in ten by 4%.", "At 300 K the mean linear coefficient is 23.0 × 10⁻⁶/K. The mean coefficient is 5.5 at 100 K, 16.9 at 200 K, 26.0 at 400 K, 27.6 at 500 K and 29.1 at 700 K. By 1000 K its mean length has changed by over 1.7%, beyond which this first-order theory isn't trusted. At face value, and if the crystal stays solid, it gives 30.0 at 1000 K, 30.3 at 1300 K and an average of 28.2 from 300 to 1000 K, which isn't counted as a result. The modes and the stiffness are kept as at 0 K, so a real crystal's coefficient usually rises further when hot.", "At 300 K the coefficient is the mean Grüneisen parameter, 1.46, times the heat capacity, 3.61 J/(K cm³), over three times the bulk modulus, 76.4 GPa by Reuss's bound, all at the volume that zero-point motion gives at 0 K. The first two multiply to the thermal pressure coefficient, by which the pressure rises at fixed volume: 5.27 MPa/K. The full quasi-harmonic approximation, which lets the crystal soften as it swells, gives 25.2 × 10⁻⁶/K, and in insulators tends to overshoot. Here the full approximation takes each frequency as a straight line in the strain. In our test on seven cubic crystals, a fifth to a third of its rise over the first-order value came from that simplification.", "The lowest third of the modes, at 271 cm⁻¹ on average and with 57% of their kinetic energy on Li, have a Grüneisen parameter of 1.65, and add 10.5 × 10⁻⁶/K to the mean coefficient. For the middle third (408 cm⁻¹, 50% on Li) those are 1.55 and 8.3, and for the highest (579 cm⁻¹, 92% on Li) 1.04 and 4.2. In our test, a finer set of wavevectors typically moved such a parameter by under 0.1, but by up to 0.4, and a frequency by up to 6%. No mode at these wavevectors has a negative Grüneisen parameter.", "Zero-point motion changes the static crystal's volume by +2.56%, and warming to 300 K by a further +1.01%, which makes 8.29 Å³ per atom. That takes the bulk modulus from the static crystal's 82.8 GPa to 73.9. The heat capacity at 300 K is 17.9 J/(K·mol of atoms) at constant volume, and 18.4 at constant pressure.", "The calculated modes' frequencies follow, in cm⁻¹ at the volume of 0 K, with each one's Grüneisen parameter under an even pressure in brackets. At q = (1/4, 1/4, 1/4), which stands for 12.5% of the zone: 2 × 183 (0.59), 253 (1.80), 2 × 426 (1.89), 2 × 499 (1.17), 521 (1.00), 650 (0.93). At q = (1/2, 0, 0), which stands for 12.5% of the zone: 2 × 172 (1.87), 323 (0.93), 2 × 397 (1.88), 400 (1.42), 2 × 549 (1.06), 698 (0.90). At q = (3/4, 1/4, 1/4), which stands for 37.5% of the zone: 275 (1.45), 294 (1.99), 312 (1.62), 369 (1.73), 373 (1.80), 439 (1.19), 538 (1.15), 565 (0.90), 659 (0.87). At q = (1/2, 1/2, 0), which stands for 25.0% of the zone: 219 (2.23), 284 (0.84), 364 (1.63), 395 (1.94), 409 (1.41), 444 (1.00), 479 (1.56), 581 (0.83), 627 (0.94). At W, which stands for 12.5% of the zone: 234 (2.99), 246 (2.70), 360 (1.58), 2 × 405 (1.60), 2 × 452 (0.95), 626 (0.92), 648 (0.86). Here q is in the reciprocal axes of the conventional cell.", "In DFT the crystal is stable at the wavevectors that were calculated, near the volume that zero-point motion gives it, and hasn't been tested elsewhere. It is stable throughout the zone in the learned potentials PET-OMAD, PET-MAD and PET-OMat, on structures that the potentials relaxed and DFT didn't. Left out are defects, melting and other changes of phase, and any anharmonicity beyond the modes' shift with strain."], "on_the_method": {"caveats": ["The wavevectors were chosen by the learned potentials PET-OMAD and PET-MAD, which give 23.1 and 16.4 × 10⁻⁶/K for the mean coefficient, on structures that the potentials relaxed and DFT didn't. In our tests such a set typically missed a denser one's mean coefficient by 1%, and one time in ten by 4%.", "For the middle third (408 cm⁻¹, 50% on Li) those are 1.55 and 8.3, and for the highest (579 cm⁻¹, 92% on Li) 1.04 and 4.2. In our test, a finer set of wavevectors typically moved such a parameter by under 0.1, but by up to 0.4, and a frequency by up to 6%."]}}, "run_times": {"this_calculation": ["PBEsol single point, 26 runs: from 1 s (3 atoms, 7×7×7 k-mesh) to 7 s (12 atoms, 100 k-points) on 4 vCPUs (Intel Xeon), summing to 1.7 min.", "PBEsol relaxation (3 atoms, 7×7×7 k-mesh, 4 steps): 3 s on 4 vCPUs (Intel Xeon).", "The learned potential PET-OMAD, relaxation, and quasi-harmonic phonons in supercells (3-atom unit cell): 26 s on 4 vCPUs (AMD EPYC).", "The learned potential PET-MAD, relaxation, and quasi-harmonic phonons in supercells (3-atom unit cell): 46 s on 4 vCPUs (AMD EPYC).", "The learned potential PET-OMat, relaxation, and quasi-harmonic phonons in supercells (3-atom unit cell): 26 s on 4 vCPUs (AMD EPYC).", "Together these used 13 vCPU-minutes."]}}